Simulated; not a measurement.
{"property": "core-level binding energies and their shifts (XPS)", "surface": "bare Ti(0001)", "species": "HCOOH (formic acid), after a reaction on the surface. It is split into CHO2 (bonded to the surface's Ti) and H (bonded to the surface's Ti). Within the adsorbate 1 O–H bond opened.", "structure_from": "r²SCAN+rVV10 in our DFT code relaxed it, after a search with a learned potential. That search was for the whole adsorbate and met this product on the way, so other products may lie lower, and the barrier to it wasn't calculated. In that functional it lies at -5.68 eV from the clean slab and the free adsorbate.", "series": ["Core levels of the products of the adsorption of HCOOH on the close-packed faces of bare metals, changing the metal"], "slab": "The slab was cut from the bulk crystal, with 4 atomic layers. The lowest 2 are held at the bulk's places. Here its cell has 64 Ti, 2 O, C and 2 H in all, on 1.19 nm², which makes 0.84 of the added species per nm². This slab's lowest state is magnetic in r²SCAN+rVV10, and more weakly so in RPBE, which wasn't checked against a measurement.", "definition": "A binding energy is the energy that takes one electron out of that atom's core shell, with the other electrons relaxed and the nuclei held, as in the main line of an X-ray photoelectron spectrum (XPS). It counts from the Fermi level. For a shift from a gas, the clean face's work function is added. A shift is this line less the other, so that a positive one is a higher binding energy. Its initial-state part is the change in the depth of the shell's Kohn–Sham level without a hole, and its final-state part is the rest, which is negative where the hole is better screened. Satellites, multiplets and vibrations are left out.", "method": "Plane-wave PAW DFT in VASP 6.6.1, in r²SCAN, RPBE and PBEsol, all on that one structure, with a cutoff of 450 eV, real-space projectors, Gaussian smearing of 0.15 eV, a Γ-centred 3×3 mesh, and the Coulomb kernel cut off across the vacuum. The PAW files are Ti_sv, O, C and H. Each energy is the difference of two self-consistent total energies, with and without the hole (ΔSCF). The hole is spherical and has no spin, and the rest of the core is frozen. The runs have no spin. The electron goes to the Fermi level. Our own classical correction, for a charge and its mirror image with the calculated dipole, takes out the repulsion of the hole's periodic images. Charges are Bader's, from critic2, and count the hole's own. They're only a rough guide to a shift, since a hole makes its atom's basin swell, and the border between two atoms of one element moves easily. So a species' gain of Bader electrons overstates what the hole draws from the slab, most of all where its atom is bonded to the surface. A bond here is a distance within about 0.4 Å of the sum of two covalent radii.", "scale": "The calculation gives only differences, so each functional is made to match one measured line of each element, which no shift depends on: O 1s at 539.9 eV in H2O gas (as given by Ozaki et al., 2016); C 1s at 290.84 eV in CH4 gas (as given by Wang and Chong, 2025); Ti 2p3/2 at 453.8 eV from the Fermi level in titanium (as given by the X-Ray Data Booklet).", "known_errors": "Our lab check was on faces of metals, clean and with atoms or small molecules. r²SCAN missed 19 measured shifts of the substrate's own top atoms by 0.07 eV on average, or 20% of their mean size (RPBE by 0.06 eV and PBEsol by 0.06 eV), and by 0.1 at most, and had the right sign in 15 of the 15 of 0.2 eV or more. It missed 34 binding energies by 0.20 eV on average, or 0.05% (RPBE by 0.26 eV and PBEsol by 0.27 eV), and by 0.7 at most. In a change of those from one species or surface to another it missed by 0.29 eV, or 23% of the changes' mean size. That met our own marks. It had no case like this one, with such a species on this sort of substrate, so these values' errors may be larger. On the molecules by which we chose the PAW files, r²SCAN's shifts differed on average from those of all-electron PySCF, whose whole core relaxes, by 0.03 eV for O (2%; 8 molecules; 0.05 eV in the final-state part alone), 0.05 eV for C (1%; 10 molecules; 0.03 eV in the final-state part alone) and 0.09 eV for Ti (3%; 3 molecules; 0.10 eV in the final-state part alone). In tests on Al, Cu or Ru, a line moved by 0.02 eV on average and 0.07 at most with the holes twice as far apart, at the same coverage (6 holes, in PBEsol); by 0.01 eV on average and 0.02 at most with a finer k-mesh (6 holes, in PBEsol); by 0.04 eV on average and 0.14 at most with a cutoff of 600 eV and exact projectors (6 holes, in r²SCAN). At the top of a tall species the holes' distance moved one by 0.11 eV. No thicker slab of a metal was tested. No shift of a surface species from a free molecule was checked against measurements, and such a one also has the error of the face's vacuum level. The lines are for this coverage, and include the field of the species in the other cells. In three PBEsol tests outside metals, a quarter of the coverage moved a line by 0.14 to 0.37 eV, or 14 to 27% of the species' change to the vacuum level. A line also depends on its structure: bonds 0.02 Å shorter moved one molecule's Hf 4f by 0.22 eV.", "not_calculated": "The lines of 1 further sort of atom in or beside the species.", "substrate": {"about": "Its own lines are of a hole in a supercell of 96 atoms of the bulk crystal, at the slab's calculated lattice. The scales' crystals have lattices of their own, so even a pure metal's line can differ a little from the one that sets its scale.", "binding_energy_eV": {"Ti 2p3/2": {"r²SCAN": 453.73, "RPBE": 453.73, "PBEsol": 453.73}}, "clean_face's_work_function_eV": {"r²SCAN": 4.56, "RPBE": 4.31, "PBEsol": 4.49}, "work_function_with_the_species_in_r²SCAN_eV": 4.19}, "lines": [{"line": "O 1s", "atom": "O1", "which_is": "O in CHO2, bonded to C, and to 3 Ti of the surface", "atoms_like_it_with_itself": 2, "bond_lengths_ang": {"C": [1.42], "surface Ti": [1.99, 2.2]}, "height_over_the_clean_face's_outermost_heavy_atom_ang": 1.3, "binding_energy_eV": {"r²SCAN": 532.17, "RPBE": 532.14, "PBEsol": 532.34}, "shifts": [{"from": "free HCOOH's O bonded to C", "eV": {"RPBE": -2.35, "PBEsol": -2.13}, "initial-state_part_in_r²SCAN_eV": 1.92, "final-state_part_in_r²SCAN_eV": -4.07}], "in_r²SCAN": {"bader_charge_without_and_with_the_hole_e": [-1.24, -0.78], "species'_gain_of_bader_electrons_with_the_hole": 0.55, "range_of_the_like_atoms'_initial-state_shifts_from_this_one_eV": [0.0, 0.12], "correction_for_the_hole's_images_already_included_eV": 0.0}}, {"line": "C 1s", "atom": "C2", "which_is": "C in CHO2, bonded to H and 2 O, and to 2 Ti of the surface", "atoms_like_it_with_itself": 1, "bond_lengths_ang": {"H": [1.09], "O": [1.42, 1.44], "surface Ti": [2.24, 2.29]}, "height_over_the_clean_face's_outermost_heavy_atom_ang": 1.6, "binding_energy_eV": {"r²SCAN": 286.9, "RPBE": 286.83, "PBEsol": 286.97}, "shifts": [{"from": "free HCOOH's C bonded to H and 2 O", "eV": {"r²SCAN": -4.27, "RPBE": -4.29, "PBEsol": -4.12}, "initial-state_part_in_r²SCAN_eV": 0.03, "final-state_part_in_r²SCAN_eV": -4.3}], "in_r²SCAN": {"bader_charge_without_and_with_the_hole_e": [0.5, -0.2], "species'_gain_of_bader_electrons_with_the_hole": 0.61, "correction_for_the_hole's_images_already_included_eV": 0.0}}, {"line": "Ti 2p3/2", "atom": "Ti3", "which_is": "surface Ti bonded to H and 9 Ti, and to 2 O of the species", "atoms_like_it_with_itself": 1, "bond_lengths_ang": {"H": [2.01], "Ti": "2.71 to 3.09", "species O": [2.09]}, "height_over_the_clean_face's_outermost_heavy_atom_ang": -0.1, "binding_energy_eV": {"r²SCAN": 453.9, "RPBE": 453.92, "PBEsol": 453.91}, "shifts": [{"from": "the substrate's own line", "eV": {"r²SCAN": 0.17, "RPBE": 0.18, "PBEsol": 0.18}, "initial-state_part_in_r²SCAN_eV": 0.28, "final-state_part_in_r²SCAN_eV": -0.11}], "in_r²SCAN": {"bader_charge_without_and_with_the_hole_e": [0.39, -0.13], "correction_for_the_hole's_images_already_included_eV": 0.0}}, {"line": "Ti 2p3/2", "atom": "Ti4", "which_is": "surface Ti bonded to H and 9 Ti", "atoms_like_it_with_itself": 1, "bond_lengths_ang": {"H": [1.84], "Ti": "2.73 to 3.01"}, "height_over_the_clean_face's_outermost_heavy_atom_ang": -0.1, "binding_energy_eV": {"r²SCAN": 453.52, "RPBE": 453.56, "PBEsol": 453.56}, "shifts": [{"from": "the substrate's own line", "eV": {"r²SCAN": -0.2, "RPBE": -0.17, "PBEsol": -0.18}, "initial-state_part_in_r²SCAN_eV": -0.11, "final-state_part_in_r²SCAN_eV": -0.09}], "in_r²SCAN": {"bader_charge_without_and_with_the_hole_e": [0.04, -0.55], "correction_for_the_hole's_images_already_included_eV": 0.0}}, {"line": "Ti 2p3/2", "atom": "Ti5", "which_is": "surface Ti bonded to H and 9 Ti, and to O of the species", "atoms_like_it_with_itself": 1, "bond_lengths_ang": {"H": [2.0], "Ti": "2.71 to 3.09", "species O": [2.2]}, "height_over_the_clean_face's_outermost_heavy_atom_ang": 0.2, "binding_energy_eV": {"r²SCAN": 454.01, "RPBE": 454.01, "PBEsol": 454.01}, "shifts": [{"from": "the substrate's own line", "eV": {"r²SCAN": 0.28, "RPBE": 0.28, "PBEsol": 0.28}, "initial-state_part_in_r²SCAN_eV": 0.5, "final-state_part_in_r²SCAN_eV": -0.22}], "in_r²SCAN": {"bader_charge_without_and_with_the_hole_e": [0.52, -0.07], "correction_for_the_hole's_images_already_included_eV": 0.0}}, {"line": "Ti 2p3/2", "atom": "Ti6", "which_is": "surface Ti bonded to 9 Ti, and to O and C of the species", "atoms_like_it_with_itself": 2, "bond_lengths_ang": {"Ti": "2.73 to 3.09", "species O": [2.06], "species C": [2.24]}, "height_over_the_clean_face's_outermost_heavy_atom_ang": 0.0, "binding_energy_eV": {"r²SCAN": 453.76, "RPBE": 453.78, "PBEsol": 453.78}, "shifts": [{"from": "the substrate's own line", "eV": {"r²SCAN": 0.04, "RPBE": 0.05, "PBEsol": 0.04}, "initial-state_part_in_r²SCAN_eV": 0.1, "final-state_part_in_r²SCAN_eV": -0.06}], "in_r²SCAN": {"bader_charge_without_and_with_the_hole_e": [0.49, -0.29], "correction_for_the_hole's_images_already_included_eV": 0.0}}], "agreement_of_the_functionals": {"shifts_whose_sign_they_agree_on": 5, "shifts_whose_sign_they_disagree_on": 0, "other_shifts_within_0.1_eV_of_zero_in_one_or_more": 1, "their_mean_span": "0.08 eV, or 6% of the shifts' mean size"}, "clean_face's_top_atoms'_binding_energies_in_r²SCAN_eV": ["Ti bonded to 9 Ti, 0.0 Å deep: 453.67", "Ti bonded to 12 Ti, 2.2 Å deep: 453.67"], "structure": {"about": "In Å, with z along the outward normal. The atoms with lines are numbered, and the rest of the species and the slab's nearest atoms follow.", "cell_ang": [[11.71, 0.0, 0.0], [-5.855, 10.141, 0.0], [0.0, 0.0, 20.0]], "atoms": ["O1 0.00 0.00 0.00", "C2 1.19 -0.72 0.32", "Ti3 -0.52 -1.59 -1.35", "Ti4 -3.37 -1.56 -1.39", "Ti5 -1.72 0.82 -1.10", "Ti6 2.56 -1.47 -1.28", "O 1.04 -2.11 -0.05", "H 1.41 -0.64 1.38", "H -2.07 -0.95 -0.25", "Ti 1.22 0.91 -1.29", "Ti 1.11 -3.92 -1.16", "Ti -4.81 -0.65 -3.53", "Ti -3.26 -3.23 -3.55", "Ti -1.86 -0.67 -3.56", "Ti -0.31 -3.31 -3.51", "Ti 1.12 -0.72 -3.53", "Ti 4.04 -0.71 -3.52", "Ti 2.56 -3.21 -3.48", "Ti -6.23 -1.55 -1.30", "Ti -0.35 1.76 -3.45", "Ti -4.68 1.00 -1.29", "Ti -4.76 -4.10 -1.32", "Ti -1.87 -4.16 -1.38", "Ti -3.18 1.82 -3.43", "Ti 4.05 -4.07 -1.36", "Ti 4.17 1.06 -1.40", "Ti -0.31 3.51 -1.36", "Ti -3.18 3.53 -1.31"]}, "run_times": ["the ground state of a slab in VASP, in PBEsol and then RPBE and then r²SCAN (69 atoms): 3,294 s on 16 vCPUs (Intel Xeon).", "a core hole of a slab in VASP, in PBEsol and then RPBE and then r²SCAN, 6 runs (69 atoms): 3,337 to 4,807 s each on 16 vCPUs (AMD EPYC, Intel Xeon)."]}